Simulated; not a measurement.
{"formula": "HfW2Mn9", "space_group": "R-3m", "property": "magnetic ground state among collinear orders", "method": {"name": "r²SCAN", "program": "dft", "known_error": "On metals of V to Ni other than oxides and halides in our tests, it told rightly whether a magnet has a net moment or is an antiferromagnet in 82 of 96, made strong magnets' net moments 14% too large on average, and gave moments to 13 of 22 that have no magnetic order. Its competing phases and elements may have used any of our builds. Put on one zero, their energies agreed within 0.13 meV per atom in nine of ten, but about one magnetic run in fifty ended in another state."}, "notes": ["The moments are spins alone, and a site's is that within a sphere whose radius is about 0.4 of its atom's shortest bond.", "A label such as Mn1 counts that element's sites, in the structure's order.", "The values with spin–orbit coupling rest on a further run, with no atom moved and the spins started along c. All the others leave it out.", "Plain r²SCAN's moments in the antiferromagnetic metals that we tested were about right where the measured ones are large, but 1 to 2 μB too high where those are about 2 μB or less. Plain r²SCAN also gives moments, small or large, to many metals that have no magnetic order.", "r²SCAN's large moments on Mn made several metals' volumes over 5% too large in our tests."], "caution": "Some of these results are doubtful; see the notes after them.", "structure": {"cell": {"a": 4.898, "c": 23.813}, "sites": [["Hf", "3a", 0, 0, 0], ["W", "6c", 0, 0, 0.1434], ["Mn", "3b", 0, 0, 0.5], ["Mn", "6c", 0, 0, 0.3373], ["Mn", "18h", 0.1614, 0.8386, 0.2464]], "relaxed_in": "r²SCAN", "starting_structure": "a calculated one from the Alexandria database"}, "values": {"magnetic_order": "antiferromagnetic", "kind_of_order_is_decided_in_this_method": false, "net_moment_μB_per_formula_unit": 0.0, "site_moments_μB": {"W": [0.07, -0.07], "Mn1": [2.04, -2.04], "Mn2": [3.02, -3.02], "Mn3": [2.82, -2.82, 2.44, -2.44]}, "with_spin_orbit": {"sizes_of_spin_moments_μB": {"Mn": {"from": 2.09, "to": 3.02}}}, "without_it_on_the_same_k_points": {"sizes_of_spin_moments_μB": {"Mn": {"from": 2.06, "to": 3.02}}}, "list_of_orders": [{"order": "the ground state's order (spins opposed in 2/3 of the Mn3–Mn3 pairs at 2.37 Å, all of the Mn1–Mn3 pairs at 2.38 Å and none of the Mn3–Mn3 pairs at 4.05 Å)", "energy_meV_per_magnetic_atom": -18.1}, {"order": "spins opposed in 2/3 of the Mn3–Mn3 pairs at 2.37 Å, 2/3 of the Mn1–Mn3 pairs at 2.38 Å and 2/3 of the Mn3–Mn3 pairs at 4.05 Å", "energy_meV_per_magnetic_atom": -14.3}, {"order": "spins opposed in 2/3 of the Mn3–Mn3 pairs at 2.37 Å, 2/3 of the Mn1–Mn3 pairs at 2.38 Å and 1/3 of the Mn3–Mn3 pairs at 4.05 Å", "energy_meV_per_magnetic_atom": -12.7}, {"order": "spins opposed in none of the Mn3–Mn3 pairs at 2.37 Å, all of the Mn1–Mn3 pairs at 2.38 Å and none of the Mn3–Mn3 pairs at 4.05 Å", "energy_meV_per_magnetic_atom": 0}]}, "ground_state": {"method": "r²SCAN", "program": "dft", "energy_above_hull_meV_per_atom": 168}, "notes_on_the_results": {"notes": ["By their coarse meshes of k-points, the list's energies can be several meV off.", "The magnetic order is undecided, since the lowest states are too close to rank with confidence. One of them has a net moment of 2.5 μB per formula unit, and the values are for another. Spins are opposed in 2/3 of the Mn3–Mn3 pairs at 2.37 Å and in all of the Mn1–Mn3 pairs at 2.39 Å.", "This is the lowest state found from 58 collinear starts. The list's distances and energies, per Mn, are from rougher runs with fewer k-points, on the structure relaxed from parallel spins. With the two compared states relaxed and with the full k-points, this state lies 46 meV per Mn below the state that parallel spins led to. Some spins of a parallel start turned over by themselves, so there is no relaxed parallel state to compare with. The list leaves out further states, from −10.0 up.", "In its magnetic order, a distortion strains the crystal by up to 0.9% and shifts atoms by up to 0.07 Å, which is averaged out in the structure that is given."]}}